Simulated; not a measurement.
{"formula": "Ga2S3", "space_group": "C2/m", "property": "relaxed structure and formation energy", "method": {"name": "r²SCAN+rVV10", "program": "dft", "known_error": "On layered crystals in our tests, it missed measured formation enthalpies by 0.08 eV per atom and volumes by 1.9% on average. Its competing phases and elements may have used any of our builds. Put on one zero, their energies agreed within 0.13 meV per atom in nine of ten, but about one magnetic run in fifty ended in another state."}, "notes": ["A learned potential took the relaxation's first steps, and DFT finished it. No distortion of lower symmetry was looked for, except any that an order of spins or orbitals brings, so the crystal may be unstable against one.", "The hull is built from a list of measured and predicted phases of these elements, in the same method. Most of those were relaxed by a learned potential and then loosely by DFT, which in a few left the potential's cell as it was.", "A label such as Ga1 counts that element's sites, in the structure's order.", "The formation energy is relative to α-Ga and orthorhombic S₈.", "The gap in r²SCAN+rVV10 is typically 20 to 30% too narrow, by our tests."], "structure": {"cell": {"a": 13.397, "b": 3.691, "c": 9.17, "beta": 97.53}, "sites": [["Ga", "4i", 0.1108, 0, 0.3292], ["Ga", "4i", 0.3609, 0, 0.2702], ["S", "4i", 0.0508, 0, 0.7975], ["S", "4i", 0.2067, 0, 0.1516], ["S", "4i", 0.3648, 0, 0.5232]], "relaxed_in": "r²SCAN+rVV10", "before_relaxation": {"source": "a calculated one from the Alexandria database", "space_group": "C2/m", "cell": {"a": 13.548, "b": 3.751, "c": 9.871, "beta": 97.92}, "sites": [["Ga", "4i", 0.1102, 0, 0.3369], ["Ga", "4i", 0.3602, 0, 0.2876], ["S", "4i", 0.053, 0, 0.7787], ["S", "4i", 0.2068, 0, 0.172], ["S", "4i", 0.3633, 0, 0.5249]]}}, "values": {"formation_energy_eV_per_atom": -0.763, "energy_above_hull_meV_per_atom": 53, "cohesive_energy_eV_per_atom": 3.82, "band_gap_eV": 1.64, "gap_is_direct": false, "least_direct_gap_eV": 1.82, "density_g_per_cm3": 3.48, "volume_Å3_per_atom": 22.48, "magnetic_order": "none", "dimensions_of_bonding": 2, "is_polar": false, "nearest_neighbours_Å": {"Ga–S": 2.2}, "neighbours": {"Ga1": "4 S (1 at 2.20, 2 at 2.29 and 1 at 2.32 Å) [GaS₄ tetrahedron, angles 103 to 113°]", "Ga2": "4 S (1 at 2.20, 1 at 2.31 and 2 at 2.32 Å) [GaS₄ tetrahedron, angles 105 to 113°]", "S1": "3 Ga at 2.32 Å", "S2": "2 Ga at 2.20 Å (104° apart)", "S3": "3 Ga (2 at 2.29 and 1 at 2.31 Å)"}, "shortest_distances_of_other_pairs_Å": {"Ga–Ga": 3.46}, "lowest_mixture_of_other_formulas": [{"formula": "Ga7S10", "space_group": "R32", "share_of_atoms": 0.971, "formation_energy_eV_per_atom": -0.803, "structure_is_by_analogy": true}, {"formula": "S", "share_of_atoms": 0.029}], "energy_above_that_mixture_meV_per_atom": 18}, "measured": ["Measured on Ga2S3 (Cc): band gap 2.8 eV.", "Measured on Ga2S3 (Cc): band gap 3.4 eV.", "Measured on Ga2S3 (monoclinic, Cc): band gap 3.05 eV (single crystal, 300 K, thermoreflectance).", "Measured on Ga2S3 (Cc): band gap 3.2 eV.", "Measured on Ga2S3 (Cc): cohesive energy 3.92 eV per atom (heats of formation).", "Measured on Ga2S3 (α): density 3.65 g/cm³.", "Measured on Ga2S3 (hexagonal): density 3.7 g/cm³.", "Measured on Ga2S3 (Cc): density 3.65 g/cm³ (298 K).", "Measured on Ga2S3 (Cc): formation enthalpy -516 kJ/mol (298 K, thermochemical tables).", "Measured on Ga2S3 (Cc): formation enthalpy -1.065 eV/atom (298 K).", "Measured on Ga2S3 (α, monoclinic, Cc): optical gap 3.44 eV.", "Measured on Ga2S3 (Cc): volume 21.34 Å³/atom (294 K, diffraction)."], "notes_on_the_results": {"notes": ["Through its 4 S, each Ga shares corners with 7 Ga (Ga–S–Ga 104 to 125°).", "The strongest bonds, judged by their lengths, form layers, and the shortest contact between those is S–S at 3.62 Å.", "The crystal lies 53 meV per atom above another structure of this formula, a measured one (COD 8101056) in space group Cc. That structure has a formation energy of −0.816 eV per atom and 21.5 Å³ per atom, and is listed with 10 atoms in its primitive cell. On its own mesh of k-points, that structure's gap is 2.3 eV in r²SCAN+rVV10.", "No moments survive from a start with parallel spins.", "The band gap is indirect, from the zone-boundary point k = (1, 0, −0.5) to Γ. The least direct gap lies at Γ. Here k is in the reciprocal axes of the conventional cell."]}, "run_times": {"relaxation_and_ground_state": ["The learned potential PET-MAD, first guess at the structure, which DFT may not use (10 atoms): 13 s on 4 vCPUs (AMD EPYC).", "r²SCAN+rVV10 single point (10 atoms, 48 k-points, spin-polarised): 12 s on 4 vCPUs (AMD EPYC).", "r²SCAN+rVV10 relaxation, 2 runs (10 atoms): 8 s (48 k-points, 7 steps) and 8 s (180 k-points, 2 steps) on 16 vCPUs (AMD EPYC).", "r²SCAN+rVV10 single point with band energies (10 atoms, 48 k-points, bands at 89 k-points): 7 s on 16 vCPUs (AMD EPYC).", "r²SCAN+rVV10 single point with band energies, 2 runs (10 atoms, 48 k-points): 6 s (bands at 11 k-points) and 8 s (bands at 21 k-points) on 4 vCPUs (AMD EPYC).", "Together these used 8.7 vCPU-minutes."]}}